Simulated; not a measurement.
{"formula": "CaAg2SiSe4", "space_group": "I222", "property": "point defect", "of": {"defect": "F on Se's site"}, "method": {"name": "r²SCAN+rVV10 supercell at one k-point, searched from several starting structures in PBEsol, corrected for its size, and set against HSE06's band edges", "program": "VASP 6.6.1, with our DFT code for the band edges and the permittivity, and pydefect 0.10.1 for the correction"}, "notes": ["Charges from +1 to −1 were calculated, in a supercell of 48 atoms whose images lie 10.4 Å apart. There, at one mean-value k-point, away from Γ, VASP relaxed twelve defect structures with PBEsol, and then, with r²SCAN+rVV10, the best at each charge that the defect held. A relaxation stops, often at its first step in the second functional, once it is predicted to gain under 4 meV more in the first or 8 meV in the second, and that gain is counted. One that runs out of steps may have up to 50 meV left. The size correction (after Kumagai and Oba) uses a static permittivity of 11.0 to 18.7 by axis.", "F₂ is taken as no richer than at 1000 K and 1 bar, and all else is at 0 K.", "The remaining notes are on the crystal's structure and ground state.", "r²SCAN+rVV10 puts Cu's and Ag's filled d levels too high, so such a compound's gap is typically 0.6 to 1.1 eV too narrow, and can close."], "caution": "Some of these results are doubtful; see the notes after them.", "structure": {"cell": {"a": 7.099, "b": 7.331, "c": 7.322}, "sites": [["Ag", "4g", 0, 0.2983, 0], ["Ca", "2b", 0.5, 0, 0], ["Si", "2c", 0, 0, 0.5], ["Se", "8k", 0.1851, 0.1773, 0.318]], "relaxed_in": "r²SCAN+rVV10", "starting_structure": "a calculated one, made by putting other elements into a structure from the Materials Project or the Crystallography Open Database and relaxing it with the learned potential PET-OMat"}, "values": {"host_band_gap_eV": 0.8, "stable_charges": [1, -1], "transition_levels": [{"charges": "+1/-1", "above_valence_band_eV": 0.22, "below_conduction_band_eV": 0.59}], "formation_energy_with_fermi_level_at_valence_band_top_eV": {"+1": 1.42, "-1": 1.86}, "formation_energy_with_fermi_level_in_mid_gap_eV": 1.46, "growth_for_these_energies": {"favours_the_defect": "most", "chemical_potentials_from_elements_at_0_K_eV": {"F": -4.34, "Se": -0.48}, "in_equilibrium_with": ["the phases into which the crystal would decompose, in its place", "elemental Ag", "solid CaSe from the Materials Project", "solid SiSe₂ (structure by analogy)", "solid Ag₈SiSe₆ from Alexandria", "solid CaF₂ from the Materials Project"]}}, "ground_state": {"method": "r²SCAN+rVV10", "program": "our DFT code", "energy_above_hull_meV_per_atom": 42, "magnetic_order": "none"}, "notes_on_the_results": {"notes": ["Aligned by the mean electrostatic potential, HSE06's valence-band top lies 0.30 eV below r²SCAN+rVV10's, and its conduction-band bottom 0.18 eV above r²SCAN+rVV10's, whose gap is 0.32 eV with the supercell's settings. Unless it is said below, a deep level stays put while those edges move, so its depth changes by that edge's shift.", "The level (+1/−1) takes more than one electron at once (negative U), and there the charge 0 lies 0.20 eV higher by a hydrogen-like estimate.", "At a charge of +1, it has 1 Si at 1.67 Å and 1 Ca at 2.47 Å, where Se had 1 Si at 2.28 Å, 2 Ag at 2.61 to 2.82 Å and 1 Ca at 3.02 Å (of which 2 Ag are now 3.22 to 3.46 Å away), and lies 0.8 Å off the site. At a charge of −1, it has 1 Ca at 2.14 Å and 3 Ag at 2.37 to 2.75 Å, where Se had 1 Si at 2.28 Å, 2 Ag at 2.61 to 2.82 Å and 1 Ca at 3.02 Å (of which 1 Ca is now 5.10 Å away and 1 Si is now 3.40 Å away), and lies 2.3 Å off the site, and one Ag atom has moved 1.9 Å towards the defect's site.", "These energies put the crystal 42 meV per atom above its competing phases of other formulas, so it is taken as level with them, which narrows the chemical potentials' range or fixes them.", "At a charge of −1 at least one starting structure didn't settle, or rearranged the whole cell, and is left out.", "At a charge of −1 it has moved so far that it is really an interstitial beside a vacancy. Only the nearest neighbours are listed, so longer bonds may be left out."], "on_the_method": {"known_error": "Twenty donors' levels were 0.15 eV from measured ones on average, but the seven deeper than 0.1 eV were 0.4 off and the worst 1.4; formation energies were 0.5 eV off for Schottky and Frenkel pairs, nearly all in halides, and a like calculation of neutral oxygen vacancies was 0.8 eV off."}}, "run_times": {"this_property": ["Our DFT code, r²SCAN single point, 2 runs (8 atoms): 9 s (4×4×4 k-mesh) and 13 s (192 k-points) on 4 vCPUs (AMD EPYC).", "Our DFT code, r²SCAN single point with band energies, 2 runs (8 atoms, 108 k-points): 13 s (bands at 8 k-points) and 32 s (bands at 102 k-points) on 4 vCPUs (AMD EPYC).", "Our DFT code, HSE06 single point, 2 runs (8 atoms, 96 k-points): 8.1 to 8.9 min each on 16 vCPUs.", "Our DFT code, r²SCAN single point with band energies (8 atoms, 108 k-points, bands at 4 k-points): 13 s on 4 vCPUs (AMD EPYC).", "Our DFT code, r²SCAN DFPT Γ-point phonons, permittivity and Born charges with their ground state (8 atoms, 108 k-points, 500-point k-mesh for the density and further k-points of its own for the field's response): 3.3 min on 4 vCPUs (AMD EPYC 9R45).", "pydefect, finite-size charge corrections, 11 runs: 2 s each on 4 vCPUs, summing to 22 s.", "Its runs, timed or not, include those on the perfect crystal, and any on an element, but not those behind its hull of competing phases."]}}